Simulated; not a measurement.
{"formula": "NiSiO3", "space_group": "C2/c", "property": "dielectric response", "method": {"name": "r²SCAN+U (U = 2.4 eV on Ni) finite displacements for the vibrations and the Born charges, by forces and Berry phases, and HSE06 perturbation theory for the electronic permittivity, at 0 K, in its magnetic order", "program": "dft", "known_error": "In our tests of this method on magnetic insulators in which HSE06 gave a value, most of them with a U, the electronic permittivity was typically 5% from the measured one (12 crystals, whose mean errors reached 10%), and the static one typically 7% (15, many measured at room temperature, whose mean errors reached 21%)."}, "notes": ["Perturbation theory here doesn't take r²SCAN with spin, so the electronic permittivity is HSE06's, on the same structure.", "The indices and the reflectance, at normal incidence, hold well below the gap and above the vibrations, and the polarisability is by Clausius and Mossotti's relation. A single permittivity is a mean over directions, and the single index and the reflectance follow from the mean electronic permittivity. The principal indices are listed lowest first, and the birefringence is their spread.", "Tensors have x along a and y in the plane of a and b, and a Born tensor is that of the atom at its site's listed position, with a row for each direction of the field. An element's sites are numbered in the structure's order.", "The listed frequencies are harmonic, at Γ and transverse, with each degenerate set given once. Stability away from Γ wasn't calculated.", "The remaining notes are on the crystal's structure and ground state.", "In our tests on oxides of divalent Mn or Ni, the gap in r²SCAN with a U was mostly too narrow, by up to 1.8 eV.", "r²SCAN+U can choose the wrong magnetic order, or give one to a crystal that really has none."], "values": {"static_permittivity": 6.82, "electronic_permittivity": 3.12, "ionic_permittivity": 3.7, "refractive_index": 1.77, "principal_refractive_indices": [1.746, 1.763, 1.792], "birefringence": 0.046, "reflectance_below_the_gap": 0.077, "electronic_polarisability_Å3_per_formula_unit": 5.31, "static_permittivity_tensor": [[6.7, 0, 0.35], [0, 7.38, 0], [0.35, 0, 6.38]], "electronic_permittivity_tensor": [[3.08, 0, 0.06], [0, 3.11, 0], [0.06, 0, 3.18]], "born_charges_e": [{"site": "Ni1", "mean": 2.12, "tensor": [[1.96, 0, -0.14], [0, 2.22, 0], [-0.18, 0, 2.18]]}, {"site": "Ni2", "mean": 2.09, "tensor": [[1.89, 0, 0.32], [0, 2.14, 0], [0.29, 0, 2.24]]}, {"site": "Si", "mean": 3.38, "tensor": [[3.5, 0.25, 0.06], [-0.02, 3.21, 0.35], [0.15, 0.49, 3.42]]}, {"site": "O1", "mean": -1.81, "tensor": [[-2.21, -0.02, -0.28], [0.07, -1.53, 0.01], [-0.32, -0.08, -1.7]]}, {"site": "O2", "mean": -1.77, "tensor": [[-1.6, -0.65, -0.13], [-0.58, -1.97, -0.17], [-0.12, -0.11, -1.73]]}, {"site": "O3", "mean": -1.91, "tensor": [[-1.62, -0.59, 0.26], [-0.54, -1.9, 0.59], [0.23, 0.57, -2.21]]}], "infrared_active_frequencies_cm-1": [128, 176, 182, 212, 231, 261, 276, 288, 321, 337, 354, 391, 407, 442, 454, 473, 486, 514, 538, 619, 755, 872, 914, 977, 1028, 1037, 1042], "permittivity_that_each_adds": [0.05, 0.6, 0.01, 0.01, 0.01, 0.28, 0.38, 0.2, 0.12, 0.01, 0.05, 0.05, 0.04, 0.05, 0.02, 0.65, 0.27, 0.06, 0.0, 0.11, 0.01, 0.07, 0.23, 0.18, 0.08, 0.0, 0.16], "other_optical_frequencies_cm-1": [93, 135, 145, 158, 160, 189, 192, 243, 252, 272, 279, 319, 320, 350, 352, 413, 421, 447, 497, 515, 541, 551, 658, 736, 870, 963, 979, 1010, 1022, 1048], "highest_polar_longitudinal_frequency_cm-1": 1136}, "structure": {"cell": {"a": 10.001, "b": 8.779, "c": 5.296, "beta": 112.58}, "sites": [["Ni", "4e", 0, 0.0949, 0.25], ["Ni", "4e", 0, 0.7449, 0.25], ["Si", "8f", 0.2063, 0.4099, 0.2017], ["O", "8f", 0.1177, 0.0913, 0.6648], ["O", "8f", 0.123, 0.2506, 0.1537], ["O", "8f", 0.1512, 0.475, 0.8856]], "relaxed_in": "r²SCAN+U (U = 2.4 eV on Ni)", "starting_structure": "a calculated one from the Open Quantum Materials Database"}, "ground_state": {"method": "r²SCAN+U", "program": "dft", "energy_above_hull_meV_per_atom": 22, "magnetic_order": "antiferromagnetic"}, "notes_on_the_results": {"notes": ["Of the 3.70 that the ions add to the mean permittivity, 0.65 comes from the vibration at 473 cm⁻¹ (kinetic energy 75% O and 16% Si), 0.60 from that at 176 cm⁻¹ (54% O, 33% Ni and 13% Si) and 0.38 from that at 276 cm⁻¹ (54% Ni and 39% O). The polar vibrations' mean frequency, weighted by what each adds and taken over inverse squares, is 304 cm⁻¹. That leaves out those under 176 cm⁻¹, which together add only 0.05.", "The lowest optical vibration's kinetic energy is 76% O and 19% Si, and the highest one's 88% O and 12% Si.", "The structure's symmetry forbids piezoelectricity.", "For comparison, the crystal was relaxed again and calculated wholly in PBEsol, with a U of 6.2 eV on Ni. Its volume there is 0.3% larger. That gives a mean electronic permittivity of 3.44 and a static one of 7.29, with the lowest vibration at 100 cm⁻¹. That relaxation, and any run in PBEsol with phonons or Berry phases, count in this record's times, but not in its values."]}, "run_times": {"this_property": ["r²SCAN+U finite-difference Γ-point phonons with their ground state (40 atoms, 24 k-points, spin-polarised): 67 min on 16 vCPUs (AMD EPYC).", "r²SCAN+U single point with Berry-phase polarisation, 31 runs (40 atoms, 45 k-points, spin-polarised): 2.0 to 5.9 min each on 16 vCPUs (AMD EPYC), summing to 2.3 h.", "HSE06 single point (40 atoms, 6 k-points, spin-polarised): 34 s on 16 vCPUs (AMD EPYC).", "HSE06 DFPT permittivity and Born charges with their ground state (40 atoms, 6 k-points, spin-polarised): 17 min on 32 vCPUs (AMD EPYC).", "PBEsol+U single point (40 atoms, 24 k-points, spin-polarised): 25 s on 4 vCPUs (AMD EPYC).", "PBEsol+U single point (40 atoms, 96 k-points, spin-polarised): 27 s on 16 vCPUs (AMD EPYC).", "PBEsol+U relaxation (40 atoms, 24 k-points, spin-polarised, 8 steps): 28 s on 16 vCPUs (AMD EPYC).", "PBEsol+U single point with band energies, 2 runs (40 atoms, 96 k-points, spin-polarised): 23 s (bands at 10 k-points) and 41 s (bands at 47 k-points) on 16 vCPUs (AMD EPYC).", "PBEsol+U DFPT Γ-point phonons, permittivity and Born charges with their ground state (40 atoms, 24 k-points, 96-point k-mesh for the field's response in a reduced basis, spin-polarised): 76 min on 16 vCPUs (AMD EPYC).", "Together these used 86 vCPU-hours."]}}